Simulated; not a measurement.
{"material": "amorphous Hf₄₈Si₃₅Al₁₇ oxide", "family": "amorphous high-κ oxides", "design": {"base": "Hf", "second": "Al", "second_percent": 17, "third": "Si", "third_percent": 35, "fourth": null, "fourth_percent": 0, "nitrogen": 0}, "nominal_atomic_percent": {"Al": 5.83, "Hf": 16.47, "O": 65.69, "Si": 12.01}, "method": "One cell of this glass, which learned potentials quenched from the melt and DFT then relaxed. One cell's values scatter about the glass's. Springs kept the hot anions from pairing. So fast a quench leaves more disorder than a real glass has, and the composition may really crystallise or unmix. VASP then calculated the cells in r²SCAN+rVV10 at one k-point, without spin. A cell counts as relaxed if no force is over 0.15 eV/Å. A learned potential proposes how the ions follow a strain or a field, and directions in which it slides are pinned. That can leave one cell's modulus a fifth too high. The moduli are Voigt's averages, an upper bound. Neighbours are counted within 1.32 times the cation's usual distance to its three nearest anions, and their means are over the cations. The mean bond length averages each kind of bond's median. The formation energy is from the elements' crystals and molecules, whose runs had their own cutoff and k-meshes, with no correction. The electrons' responses are plain r²SCAN's. The spectrum is of independent electrons on a finer mesh, with the empty bands raised by HSE06's shift. Tauc's line is fitted where α is 30,000 to 200,000 per cm, and no gap is given where it ends well below the cells' lowest transitions. The index is at 633 nm, from ε∞ in a finite field, with that spectrum's dispersion.", "check_against_measurements": {"summary": "Against measurements on dense films and bulk glasses of oxides and oxynitrides, this method's mean error, and its root-mean-square error in a change, were: density 1% low and 5% (45 cases); Young's modulus 18% low and 21% (29 cases); index 1% high and 3% (34 cases); dielectric constant κ 3% low and 37% (76 cases); Tauc gap 13% low and 23% (31 cases, and 1 with no value). Over amorphous materials of all sorts, they were 1% high and 2% for 50 bond lengths, and 1% high and 13% for 53 coordination numbers. No formation energy or thermal conductivity was compared.", "properties": {"density": {"bar": "met", "least_change_taken_as_resolved": "12%"}, "Young's modulus": {"bar": "missed, with an error in a change of 21% (23% among films), against a bar of 11% and 64% for predicting no change", "least_change_taken_as_resolved": "26%"}, "refractive index": {"bar": "missed, with an error in a change of 4.1% among films, against a bar of 3.5% and 19% for predicting no change", "least_change_taken_as_resolved": "7%"}, "dielectric constant κ": {"bar": "missed, with an error in a change of 37% (45% among films), against a bar of 15% and 90% for predicting no change", "least_change_taken_as_resolved": "57%"}, "Tauc gap": {"bar": "missed, with an error in a change of 23%, against a bar of 9% and 39% for predicting no change", "least_change_taken_as_resolved": "26%"}, "mean bond length": {"bar": "missed, with an error in a change of 2.7% among films, against a bar of 2% and 22% for predicting no change", "least_change_taken_as_resolved": "4%"}, "mean coordination number": {"bar": "missed, with an error in a change of 13% (15% among films), against a bar of 10% and 69% for predicting no change", "least_change_taken_as_resolved": "17%"}}}, "atoms_in_the_cell": {"Al": 6, "Hf": 17, "O": 67, "Si": 12}, "density_g_per_cm3": 5.648, "youngs_modulus_gpa": 86.443, "mean_coordination": 5.057, "mean_bond_length_angstrom": 1.927, "formation_energy_ev_per_atom": -3.335, "static_dielectric_constant": 10.013, "refractive_index": 1.771, "tauc_gap_ev": 5.997, "bulk_modulus_gpa": 59.252, "shear_modulus_gpa": 34.389, "electronic_dielectric_constant": 3.071, "hse06_gap_between_levels_at_gamma_ev": 5.728, "failures": [], "structure_from_the_learned_potential": {"cubic_cell_side_angstrom": 11.075, "positions_angstrom": {"Al": [[3.745, 3.302, 9.548], [5.17, 1.152, 1.265], [8.221, 7.658, 7.542], [3.634, 1.917, 7.304], [5.406, 6.848, 2.82], [5.163, 5.334, 10.916]], "Hf": [[8.971, 10.958, 8.878], [6.682, 2.176, 9.454], [2.329, 7.379, 9.796], [5.514, 8.225, 9.933], [3.202, 9.463, 6.522], [0.758, 0.812, 1.53], [0.626, 3.791, 7.56], [10.135, 8.525, 0.07], [10.721, 8.817, 5.616], [7.929, 4.279, 6.561], [8.93, 6.975, 3.392], [9.534, 10.234, 2.944], [10.704, 2.149, 4.404], [2.487, 6.304, 6.467], [3.486, 10.87, 9.475], [6.579, 9.945, 7.157], [3.994, 9.714, 1.515]], "O": [[1.378, 1.188, 3.631], [8.828, 5.595, 5.106], [8.438, 9.976, 10.696], [9.588, 8.35, 1.974], [1.573, 2.358, 0.634], [6.619, 6.336, 10.52], [7.848, 5.948, 8.127], [4.627, 2.53, 6.089], [6.101, 4.783, 6.04], [5.119, 9.339, 5.753], [5.178, 2.83, 1.439], [10.813, 3.375, 9.312], [4.917, 6.888, 4.501], [9.513, 5.642, 2.018], [1.505, 0.176, 9.429], [5.083, 5.359, 1.678], [4.192, 6.631, 10.169], [9.913, 7.302, 6.915], [4.205, 7.413, 6.933], [3.07, 4.288, 10.83], [3.532, 9.066, 10.592], [3.453, 4.806, 5.714], [6.608, 0.88, 0.239], [10.756, 6.985, 4.645], [9.924, 3.283, 0.782], [2.941, 10.368, 4.798], [8.745, 1.809, 9.978], [0.848, 7.669, 10.953], [7.092, 7.044, 2.881], [7.233, 2.93, 7.821], [5.402, 3.888, 9.896], [4.511, 1.714, 8.994], [6.99, 8.361, 8.704], [2.18, 10.439, 2.195], [9.581, 0.389, 4.862], [9.139, 7.012, 10.185], [6.938, 7.795, 6.251], [8.7, 2.652, 5.403], [0.844, 4.878, 1.143], [10.776, 10.329, 0.981], [3.18, 0.248, 7.356], [10.202, 1.14, 2.573], [1.941, 6.021, 8.367], [9.065, 8.899, 4.439], [0.431, 9.823, 3.968], [6.967, 0.249, 8.696], [4.826, 9.639, 8.447], [2.117, 8.974, 8.482], [0.77, 5.319, 6.061], [0.559, 2.479, 6.155], [10.806, 3.721, 3.26], [1.778, 8.107, 5.895], [3.88, 0.501, 0.213], [0.505, 10.196, 6.949], [8.624, 9.521, 7.382], [2.947, 3.9, 2.348], [7.792, 10.544, 2.118], [10.58, 9.651, 9.311], [7.141, 0.37, 5.978], [9.895, 4.691, 7.099], [6.013, 9.412, 0.387], [2.641, 3.173, 8.148], [5.053, 11.019, 2.471], [8.336, 4.335, 10.112], [4.298, 7.923, 2.069], [5.12, 3.874, 3.865], [9.358, 1.079, 7.387]], "Si": [[8.577, 1.086, 5.963], [7.259, 10.478, 0.623], [1.796, 10.685, 3.789], [2.071, 3.852, 0.975], [5.394, 7.675, 5.784], [9.549, 3.218, 10.286], [10.27, 5.949, 5.921], [10.494, 4.419, 1.831], [0.85, 10.082, 8.505], [4.821, 4.001, 5.458], [4.563, 3.94, 2.389], [8.038, 5.917, 9.765]]}}, "structure_relaxed_by_dft": {"cubic_cell_side_angstrom": 11.063, "positions_angstrom": {"Al": [[3.753, 3.296, 9.536], [5.171, 1.153, 1.274], [8.212, 7.647, 7.542], [3.614, 1.91, 7.291], [5.399, 6.843, 2.8], [5.13, 5.319, 10.898]], "Hf": [[8.956, 10.935, 8.867], [6.676, 2.16, 9.448], [2.319, 7.38, 9.783], [5.51, 8.208, 9.914], [3.184, 9.45, 6.51], [0.744, 0.826, 1.522], [0.638, 3.805, 7.558], [10.122, 8.524, 0.071], [10.662, 8.847, 5.635], [7.927, 4.279, 6.569], [8.925, 6.975, 3.383], [9.521, 10.229, 2.943], [10.699, 2.154, 4.411], [2.463, 6.305, 6.443], [3.491, 10.855, 9.457], [6.571, 9.93, 7.136], [3.984, 9.703, 1.502]], "O": [[1.369, 1.17, 3.623], [8.81, 5.585, 5.094], [8.435, 9.963, 10.691], [9.593, 8.347, 1.976], [1.616, 2.363, 0.644], [6.597, 6.322, 10.502], [7.835, 5.937, 8.128], [4.621, 2.512, 6.078], [6.085, 4.781, 6.067], [5.111, 9.321, 5.744], [5.167, 2.831, 1.444], [10.803, 3.365, 9.296], [4.905, 6.875, 4.481], [9.499, 5.62, 2.018], [1.506, 0.184, 9.444], [5.088, 5.361, 1.671], [4.179, 6.618, 10.133], [9.894, 7.294, 6.916], [4.181, 7.401, 6.916], [3.112, 4.3, 10.83], [3.528, 9.046, 10.57], [3.438, 4.787, 5.723], [6.604, 0.881, 0.236], [10.721, 7.009, 4.642], [9.942, 3.256, 0.784], [2.936, 10.329, 4.774], [8.746, 1.788, 9.971], [0.849, 7.677, 10.95], [7.083, 7.054, 2.865], [7.26, 2.912, 7.816], [5.411, 3.874, 9.88], [4.507, 1.705, 8.974], [7.01, 8.378, 8.707], [2.162, 10.414, 2.172], [9.601, 0.369, 4.885], [9.128, 7.004, 10.182], [6.921, 7.776, 6.259], [8.712, 2.65, 5.398], [0.85, 4.883, 1.123], [10.756, 10.332, 0.972], [3.162, 0.241, 7.35], [10.184, 1.145, 2.59], [1.913, 6.016, 8.346], [9.022, 8.897, 4.429], [0.42, 9.792, 3.965], [6.955, 0.236, 8.681], [4.819, 9.613, 8.428], [2.106, 8.976, 8.475], [0.757, 5.313, 6.026], [0.586, 2.488, 6.154], [10.837, 3.717, 3.252], [1.74, 8.112, 5.912], [3.902, 0.491, 0.205], [0.506, 10.218, 6.945], [8.637, 9.507, 7.342], [2.951, 3.934, 2.361], [7.777, 10.533, 2.12], [10.57, 9.631, 9.3], [7.142, 0.378, 5.978], [9.886, 4.694, 7.105], [6.001, 9.405, 0.377], [2.642, 3.174, 8.148], [5.034, 11.007, 2.477], [8.336, 4.324, 10.118], [4.285, 7.904, 2.045], [5.129, 3.883, 3.872], [9.361, 1.083, 7.394]], "Si": [[8.582, 1.087, 5.968], [7.251, 10.466, 0.623], [1.786, 10.653, 3.769], [2.091, 3.866, 0.979], [5.382, 7.656, 5.771], [9.544, 3.199, 10.278], [10.252, 5.948, 5.909], [10.499, 4.411, 1.826], [0.847, 10.088, 8.503], [4.814, 3.992, 5.465], [4.57, 3.951, 2.396], [8.025, 5.905, 9.768]]}}, "run_times": ["melt and quench on the learned potential PET-MAD-S 1.6 (with VASP's single points, to correct its pressure), 6 runs (99 to 102 atoms): 3,233 to 9,549 s each on 4 vCPUs (AMD EPYC, Intel Xeon).", "r²SCAN+rVV10 relaxation in VASP, 6 runs (99 to 102 atoms): 239 to 411 s each on 16 vCPUs (AMD EPYC, Intel Xeon).", "r²SCAN response to a field in VASP, 4 runs (99 to 102 atoms): 701 to 1,880 s each on 16 vCPUs (AMD EPYC, Intel Xeon).", "r²SCAN+rVV10 force constants in VASP, 4 runs (99 to 102 atoms): 400 to 926 s each on 16 vCPUs (AMD EPYC).", "r²SCAN+rVV10 elastic constants in VASP, 6 runs (99 to 102 atoms): 681 to 2,425 s each on 16 vCPUs (AMD EPYC, Intel Xeon).", "HSE06 levels in VASP, 4 runs (99 to 102 atoms): 122 to 245 s each on 16 vCPUs (AMD EPYC, Intel Xeon).", "r²SCAN optical spectrum in VASP, 4 runs (99 to 102 atoms): 461 to 702 s each on 16 vCPUs (AMD EPYC, Intel Xeon)."]}